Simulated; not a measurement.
{"formula": "NiPd6Cu", "space_group": "C2/m", "property": "relaxed structure and formation energy", "method": {"name": "r²SCAN", "program": "dft", "known_error": "On magnetic metals in our tests, it missed measured formation enthalpies by 0.08 eV per atom and volumes by 2% on average. Its competing phases and elements may have used any of our builds. Put on one zero, their energies agreed within 0.13 meV per atom in nine of ten, but about one magnetic run in fifty ended in another state."}, "notes": ["A learned potential took the relaxation's first steps, and DFT finished it. No distortion of lower symmetry was looked for, except any that an order of spins or orbitals brings, so the crystal may be unstable against one.", "The hull is built from a list of measured and predicted phases of these elements, in the same method. Most of those were relaxed by a learned potential and then loosely by DFT, which in a few left the potential's cell as it was.", "In our tests the cohesive energies of 22 transition metals missed by 0.4 eV per atom on average, and a compound carries its elements' errors in proportion.", "The states at the Fermi level are averaged over about 0.1 eV.", "A label such as Pd1 counts that element's sites, in the structure's order.", "The formation energy is relative to ferromagnetic fcc Ni, fcc Pd (ferromagnetic in r²SCAN, unlike the real metal; the moments lower that metal by about 10 meV per Pd atom) and fcc Cu.", "Our list of phases has no other structure of this formula, so none was compared.", "r²SCAN can give a metal moments that are too large, or that the real one lacks, and can choose the wrong order."], "structure": {"cell": {"a": 8.596, "b": 3.848, "c": 7.613, "beta": 115.94}, "sites": [["Ni", "2a", 0, 0, 0], ["Pd", "4i", 0.2451, 0, 0.8744], ["Pd", "4i", 0.2505, 0, 0.3753], ["Pd", "4i", 0.4985, 0, 0.753], ["Cu", "2c", 0, 0, 0.5]], "relaxed_in": "r²SCAN", "before_relaxation": {"source": "a calculated one from the Alexandria database", "space_group": "C2/m", "cell": {"a": 8.702, "b": 3.869, "c": 7.743, "beta": 116.5}, "sites": [["Ni", "2a", 0, 0, 0], ["Pd", "4i", 0.2494, 0, 0.8753], ["Pd", "4i", 0.2502, 0, 0.3747], ["Pd", "4i", 0.4995, 0, 0.7521], ["Cu", "2c", 0, 0, 0.5]]}}, "values": {"formation_energy_eV_per_atom": -0.02, "energy_above_hull_meV_per_atom": 23, "cohesive_energy_eV_per_atom": 4.16, "band_gap_eV": 0.0, "states_at_fermi_level_per_eV_per_atom": 1.03, "unenhanced_sommerfeld_coefficient_mJ_per_K2_per_mol_of_atoms": 2.42, "density_g_per_cm3": 11.16, "volume_Å3_per_atom": 14.15, "magnetic_order": "ferromagnetic", "kind_of_order_is_decided_in_this_method": true, "net_moment_μB_per_formula_unit": 2.48, "dimensions_of_bonding": 3, "is_polar": false, "nearest_neighbours_Å": {"Ni–Pd": 2.67, "Pd–Pd": 2.69, "Pd–Cu": 2.7}, "neighbours": {"Ni": "12 Pd at 2.67 to 2.75 Å [cuboctahedron]", "Pd1": "3 Ni (1 at 2.67 and 2 at 2.75 Å), 8 Pd at 2.69 to 2.73 Å and 1 Cu at 2.70 Å [cuboctahedron]", "Pd2": "8 Pd (2 at 2.71, 4 at 2.72 and 2 at 2.73 Å), 3 Cu (1 at 2.71 and 2 at 2.72 Å) and 1 Ni at 2.72 Å [cuboctahedron]", "Pd3": "2 Ni at 2.69 Å, 8 Pd (3 at 2.71, 2 at 2.72 and 3 at 2.73 Å) and 2 Cu at 2.73 Å [cuboctahedron]", "Cu": "12 Pd at 2.70 to 2.73 Å [cuboctahedron]"}, "shortest_distances_of_other_pairs_Å": {"Ni–Cu": 3.81, "Ni–Ni": 3.85, "Cu–Cu": 3.85}, "lowest_mixture_of_other_formulas": [{"formula": "NiPd3", "space_group": "P4/mmm", "share_of_atoms": 0.5, "formation_energy_eV_per_atom": -0.023, "structure_is_by_analogy": true}, {"formula": "PdCu", "space_group": "Pm-3m", "share_of_atoms": 0.25, "formation_energy_eV_per_atom": -0.124, "structure_is_from": "the Materials Project"}, {"formula": "Pd", "share_of_atoms": 0.25}], "energy_above_that_mixture_meV_per_atom": 23}, "run_times": {"relaxation_and_ground_state": ["The learned potential PET-OMat, first guess at the structure, which DFT may not use (8 atoms): 14 s on 4 vCPUs (Intel Xeon).", "r²SCAN single point, 2 runs (8 atoms): 18 s (100 k-points, spin-polarised) and 19 s (400 k-points, light settings) on 4 vCPUs (AMD EPYC).", "r²SCAN single point, 16 runs (spin-polarised): from 12 s (8 atoms, 400 k-points, light settings) to 4.6 min (32 atoms, 144 k-points, light settings) on 16 vCPUs (AMD EPYC), summing to 17 min.", "r²SCAN relaxation, 3 runs (spin-polarised): from 29 s (8 atoms, 384 k-points, 5 steps) to 4.6 min (32 atoms, 216 k-points, 6 steps) on 16 vCPUs (AMD EPYC), summing to 6.5 min.", "r²SCAN single point with band energies (8 atoms, 864 k-points, bands at 546 k-points, spin-polarised): 39 s on 16 vCPUs (AMD EPYC).", "Together these used 6.6 vCPU-hours."]}}